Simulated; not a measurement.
{"series": "Reduction of V(V) with n × fluoride, at a net charge of +1, to V(IV), with no proton", "what_changes": "the number of ligands, n", "about": "These values are gathered from the members' own records, and the series may have further members that aren't given here. A pair of members is compared in the methods that have both. The methods disagree on it if two put it in opposite orders, each by more than any stated margin, and it's otherwise too close to tell if one is within that margin. Signs are counted likewise. A percentage is null where the mean size is within the margin. Agreement between methods doesn't show that they're right.", "quantities": [{"quantity": "standard potential against the hydrogen electrode, in V, with 12 outer waters", "methods_and_checks": ["Single points in def2-TZVPD and SMD water, with any CCSD(T) in a local approximation (DLPNO) and near its basis limit, on B3LYP-D4's structures and vibrations of the lowest forms that a learned potential proposed, at 25 °C. Any CCSD(T) has ωB97M-V's outer waters. All methods share their arrangements, which scatter by about 6 kJ/mol a solute, so small differences between members may be chance. Against 76 potentials that were measured, or follow from measured constants, ωB97M-V's values with 12 outer waters were 0.20 V off on average (34% of their mean size), with a mean error of +0.12. The other methods' average misses were: PBE0-D3(BJ) 0.19, r²SCAN-D4 0.31, CCSD(T) 0.08 (on 12). Between like-charged cases that differ only in the ion or the ligand, the 104 changes were off by 35% of their measured mean size, and 96% of the 83 of 0.2 V or more had the right sign. Within one oxidation state, the 46 changes were off by 14% of their measured mean size, and 100% of the 35 of 0.2 V or more had the right sign. The check of ωB97M-V, whose marks were 0.3 V, 50% and 85%, was passed."], "members": [{"member": "n = 1", "note": "[VOF(OH)(H₂O)₃]⁺ + e⁻ ⇌ [VOF(OH)(H₂O)₃]. Its record lists a doubt.", "ωB97M-V": 1.15, "PBE0-D3(BJ)": 0.99, "r²SCAN-D4": 0.42}, {"member": "n = 2", "note": "[VOF₂(H₂O)₃]⁺ + e⁻ ⇌ [VOF₂(H₂O)₃].", "ωB97M-V": 1.44, "PBE0-D3(BJ)": 1.23, "r²SCAN-D4": 0.65}], "agreement": {"margin": 0.05, "all methods": {"on_each_member's_sign": {"agree": 2, "disagree": 0}, "on_each_pair's_order": {"agree": 1, "disagree": 0}}, "PBE0-D3(BJ) against ωB97M-V": {"on_each_member's_sign": {"agree": 2, "disagree": 0}, "on_each_pair's_order": {"agree": 1, "disagree": 0}, "mean_difference": -0.185, "mean_absolute_difference_as_percent_of_the_mean_size": 14.3, "mean_absolute_difference_in_changes_between_members_as_percent_of_their_mean_size": 17.2}, "r²SCAN-D4 against ωB97M-V": {"on_each_member's_sign": {"agree": 2, "disagree": 0}, "on_each_pair's_order": {"agree": 1, "disagree": 0}, "mean_difference": -0.76, "mean_absolute_difference_as_percent_of_the_mean_size": 58.7, "mean_absolute_difference_in_changes_between_members_as_percent_of_their_mean_size": 20.7}}}, {"quantity": "standard potential against the hydrogen electrode, in V, with no outer waters", "methods_and_checks": ["Single points in def2-TZVPD and SMD water, with any CCSD(T) in a local approximation (DLPNO) and near its basis limit, on B3LYP-D4's structures and vibrations of the lowest forms that a learned potential proposed, at 25 °C. Each species' form was chosen by ωB97M-V, allowing for outer waters, and so needn't be its lowest without them, or in another method. Against 76 potentials that were measured, or follow from measured constants, ωB97M-V's values with no outer waters were 0.47 V off on average (83% of their mean size), with a mean error of +0.43. The other methods' average misses were: PBE0-D3(BJ) 0.36, r²SCAN-D4 0.27, LC-ωPBE-D3(BJ) 0.44, CCSD(T) 0.29 (on 12). Between like-charged cases that differ only in the ion or the ligand, the 104 changes were off by 29% of their measured mean size, and 99% of the 83 of 0.2 V or more had the right sign. Within one oxidation state, the 46 changes were off by 18% of their measured mean size, and 100% of the 35 of 0.2 V or more had the right sign. The check of ωB97M-V, whose marks were 0.3 V, 50% and 85%, was missed."], "members": [{"member": "n = 1", "note": "[VOF(OH)(H₂O)₃]⁺ + e⁻ ⇌ [VOF(OH)(H₂O)₃]. Its record lists a doubt.", "ωB97M-V": 1.29, "PBE0-D3(BJ)": 0.98, "r²SCAN-D4": 0.44, "LC-ωPBE-D3(BJ)": 1.11}, {"member": "n = 2", "note": "[VOF₂(H₂O)₃]⁺ + e⁻ ⇌ [VOF₂(H₂O)₃].", "ωB97M-V": 1.86, "PBE0-D3(BJ)": 1.55, "r²SCAN-D4": 1.0, "LC-ωPBE-D3(BJ)": 1.67}, {"member": "n = 3", "note": "[VOF₂(HF)(H₂O)₂]⁺ + e⁻ ⇌ [VF₃(OH)(H₂O)₂]. Its record lists a doubt.", "ωB97M-V": 2.13, "PBE0-D3(BJ)": 1.9, "r²SCAN-D4": 1.46, "LC-ωPBE-D3(BJ)": 1.93}, {"member": "n = 4", "note": "[VOF₂(HF)₂(H₂O)]⁺ + e⁻ ⇌ [VF₄(H₂O)₂].", "ωB97M-V": 3.04, "PBE0-D3(BJ)": 2.81, "r²SCAN-D4": 2.37, "LC-ωPBE-D3(BJ)": 2.89}], "agreement": {"margin": 0.05, "all methods": {"on_each_member's_sign": {"agree": 4, "disagree": 0}, "on_each_pair's_order": {"agree": 6, "disagree": 0}}, "PBE0-D3(BJ) against ωB97M-V": {"on_each_member's_sign": {"agree": 4, "disagree": 0}, "on_each_pair's_order": {"agree": 6, "disagree": 0}, "mean_difference": -0.27, "mean_absolute_difference_as_percent_of_the_mean_size": 13.0, "mean_absolute_difference_in_changes_between_members_as_percent_of_their_mean_size": 5.8}, "r²SCAN-D4 against ωB97M-V": {"on_each_member's_sign": {"agree": 4, "disagree": 0}, "on_each_pair's_order": {"agree": 6, "disagree": 0}, "mean_difference": -0.762, "mean_absolute_difference_as_percent_of_the_mean_size": 36.7, "mean_absolute_difference_in_changes_between_members_as_percent_of_their_mean_size": 13.6}, "LC-ωPBE-D3(BJ) against ωB97M-V": {"on_each_member's_sign": {"agree": 4, "disagree": 0}, "on_each_pair's_order": {"agree": 6, "disagree": 0}, "mean_difference": -0.18, "mean_absolute_difference_as_percent_of_the_mean_size": 8.7, "mean_absolute_difference_in_changes_between_members_as_percent_of_their_mean_size": 2.9}}}]}